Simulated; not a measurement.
{"formula": "Ta5GeB2", "space_group": "I4/mcm", "property": "Bader charges", "method": {"name": "r²SCAN, with Bader's analysis of the density", "program": "our DFT code", "known_error": "In our tests on over 100 crystals, our DFT code's and VASP's mean charges of an element differed by 0.01 e in the median, and by about 0.3 e at most, in perchlorates, where our DFT code's match a calculation with all the electrons."}, "notes": ["Sites are numbered by element in the order of the structure's list, and are given only where an element's atoms differ by 0.05 e or more.", "A Bader charge is not an oxidation state: in a salt it's usually smaller, and in an alloy it also counts how the atoms share the space.", "Our own script averages the atoms' charges, and gives any maximum of the density on a bond between two like atoms of a non-metal or metalloid to those atoms.", "Electrons between the atoms, as in an electride, count as an atom's unless the density has a maximum there.", "The values leave out spin–orbit coupling."], "structure": {"cell": {"a": 6.248, "c": 11.614}, "sites": [["Ta", "4c", 0, 0, 0], ["Ta", "16l", 0.166, 0.666, 0.1373], ["Ge", "4a", 0, 0, 0.25], ["B", "8h", 0.3803, 0.8803, 0]], "relaxed_in": "r²SCAN", "starting_structure": "a calculated one from the Materials Project"}, "values": {"mean_charges_e": {"Ta": 0.87, "Ge": -1.49, "B": -1.44}, "charges_of_unlike_sites_e": {"Ta1": 0.63, "Ta2": 0.94}, "mean_basin_volumes_Å3": {"Ta": 14.6, "Ge": 18.0, "B": 11.1}}, "ground_state": {"method": "r²SCAN", "program": "our DFT code", "energy_above_hull_meV_per_atom": 0, "magnetic_order": "none"}, "run_times": {"this_property": ["Our DFT code, r²SCAN single point with Bader charges (16 atoms, 432 k-points): 1.8 min on 4 vCPUs (Intel Xeon)."]}}